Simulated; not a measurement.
{"material": "amorphous SiO₂/largely crystalline HfO₂ with an oxide layer of 50% Eu and 50% La", "family": "dipole layers between amorphous silica and largely crystalline hafnia", "design": {"dopant": "La", "codopant": "Eu", "share": 50}, "added_cations_1e14_per_cm2": {"Eu": 3.63, "La": 3.63}, "method": "Learned potentials made this structure. NEP89 quenched the two films, and PET-MAD relaxed them, and then, with every mass set to 25 u, melted the middle of the stack at 5000 K, held it at 3200 K for 4.5 ps, cooled it to 1400 K in 9 ps and then to 100 K, and relaxed it. r²SCAN in VASP at 420 eV (PAW, Γ point, dipole correction) then relaxed it for up to 12 steps, towards 0.12 eV/Å. Atoms tagged 0 stayed where the potentials put them, and those tagged 2 moved as one body. A threshold shift is the vacuum step of a blank, which is the same stack with a layer of HfO₂, less this stack's. The learned potential is poor for open 4f shells, so it melted Y in place of Eu, and only the DFT relaxation tells the two apart. There Eu is trivalent, with its 4f electrons held in the core, so their levels are left out of the gap. Our DFT code has no PAW file of Eu, Gd or Yb with 4f in the core, so VASP calculated these cells. The undoped ones are our DFT code's.", "check_against_measurements": "This method missed its check: for six elements, differences between mean shifts were 0.32 V off, where 0.25 was allowed and predicting no change gives 0.44. That supports a large change's direction, and not its size. The other quantities are unchecked. No measured shift was compared for Eu.", "limits": "There is no silicon channel, gate metal or fixed charge, and the layer was put at the interface by hand. The potentials have no explicit long-range electrostatics. PET-MAD's energies favour large dipoles more than r²SCAN's do, so it probably exaggerates differences between layers. The slab's free faces can set its gap. The melt's height is fixed by an assumed volume for each oxide, which the added thickness mostly repeats.", "note": "This is one small glass. Its step scatters from glass to glass by 0.6 to 1.2 V, depending on the layer, so only the mean of many is a prediction. A state's shares are of its weight inside VASP's PAW spheres, and another division would give other shares.", "zero_of_the_shifts": "The blank only adds HfO₂ to HfO₂, which should shift nothing, yet its vacuum step lies 0.26 ± 0.05 V from that of the stack with no layer, for an unknown cause. So the zero of these shifts is unsure by about that much, and those from the blank were mostly more negative than the measured ones.", "threshold_shift_of_all_cells_V": {"mean": -0.536, "standard_error": 0.068, "cells": 127, "mean_from_the_stack_with_no_layer": -0.275}, "r2SCAN": {"vacuum_step_hafnia_less_silica_eV": -1.426, "slab_gap_eV": 4.338, "highest_filled_state_shares": {"O": 0.9, "Si": 0.0, "Hf": 0.06, "La": 0.03, "Eu": 0.01}, "lowest_empty_state_shares": {"O": 0.15, "Si": 0.0, "Hf": 0.82, "La": 0.04, "Eu": 0.0}, "threshold_shift_V": 0.658, "largest_force_left_eV_per_angstrom": 0.18, "dopants": {"Eu": {"effective_coordination_number": 5.57, "oxygen_bond_angstrom": 2.322, "share_of_its_oxygens_on_Si": 0.29, "share_of_its_oxygens_on_Hf": 0.76}, "La": {"effective_coordination_number": 5.9, "oxygen_bond_angstrom": 2.456, "share_of_its_oxygens_on_Si": 0.3, "share_of_its_oxygens_on_Hf": 0.87}}, "Si_O_Si_bridges": 41, "oxygens_on_one_Si": 14, "O_O_bonds": 0}, "structure_from_the_learned_potentials": {"cell_angstrom": [10.5, 10.5, 29.0], "elements": "O Si Si O O Si Si O O Si O O O O O O Si Si O O O O O Si O O O O O Si O O Si Si Si O O O O O Si O Si O O Si O Si O O O O O O Si Si Si O Si O Si O O O O O Si Si Si O O O O O Hf O O O O O Hf O Hf O Hf O O O O Hf O O O O O Hf O Hf Hf O Hf O O Hf Hf O O O O Hf O O Hf O O Hf Hf O Hf Hf O Hf Hf O O O Hf O O O O Hf O Hf O O Hf Hf O O O O O O O La La Eu O O Eu La O O O Eu O O O O O O La Eu", "tags": "10001001011011011111001100001111101001110010110010011001110010110010011122221221212122121122222112222121121211221221121211111121211221122211111111111111111111111111", "positions_angstrom": [[0.784, 3.653, 10.498], [0.858, 0.258, 6.458], [0.683, 7.931, 6.11], [0.767, 7.976, 7.74], [6.921, 5.609, 11.517], [5.648, 7.048, 6.364], [1.409, 3.101, 6.523], [3.806, 5.235, 12.5], [6.904, 7.275, 5.312], [2.195, 1.332, 12.022], [9.481, 5.442, 11.084], [8.52, 2.298, 7.985], [0.691, 1.534, 12.506], [5.77, 0.054, 11.83], [2.857, 6.079, 7.83], [2.506, 10.242, 12.183], [0.542, 5.168, 10.998], [3.048, 2.162, 14.633], [8.373, 7.833, 11.044], [1.917, 8.893, 10.037], [10.346, 3.455, 6.265], [1.143, 9.414, 5.576], [0.91, 5.364, 12.566], [9.3, 9.134, 10.955], [4.306, 6.373, 5.708], [8.108, 4.556, 6.764], [7.948, 8.412, 7.397], [8.141, 2.042, 5.512], [8.278, 10.386, 11.287], [7.702, 2.624, 9.395], [8.485, 2.807, 10.787], [1.402, 6.115, 10.017], [3.745, 6.761, 12.014], [8.178, 8.204, 5.776], [6.721, 0.071, 10.567], [1.36, 10.481, 7.981], [1.685, 6.778, 5.582], [2.516, 1.786, 10.476], [6.477, 9.412, 9.433], [2.388, 7.638, 12.323], [8.206, 0.493, 6.066], [6.148, 6.028, 7.513], [5.171, 7.204, 14.548], [6.993, 0.261, 7.161], [9.641, 4.06, 14.028], [1.722, 8.942, 11.652], [1.627, 2.932, 8.11], [8.802, 3.104, 6.589], [9.936, 9.412, 9.501], [5.395, 8.51, 7.094], [6.852, 3.969, 9.015], [3.11, 0.644, 15.273], [3.912, 6.736, 10.36], [9.749, 0.4, 6.58], [2.838, 5.842, 6.236], [2.066, 3.103, 9.652], [8.136, 6.258, 10.702], [4.864, 7.531, 12.958], [6.639, 9.308, 7.829], [1.596, 1.596, 5.89], [10.192, 5.519, 13.636], [2.412, 4.269, 5.95], [3.265, 2.14, 13.014], [6.643, 1.438, 9.714], [9.667, 7.594, 5.586], [8.064, 9.692, 5.071], [2.917, 5.838, 9.426], [0.899, 9.18, 8.831], [7.376, 5.182, 8.081], [8.179, 6.159, 9.074], [0.446, 5.965, 15.042], [3.226, 4.25, 9.678], [4.664, 6.58, 22.118], [4.334, 8.33, 23.929], [3.186, 10.08, 23.503], [7.143, 4.83, 23.882], [3.82, 7.279, 15.523], [9.588, 8.333, 23.926], [7.186, 10.084, 21.923], [8.633, 9.907, 14.48], [0.522, 1.33, 22.396], [8.852, 6.16, 19.386], [5.779, 4.83, 22.404], [5.049, 10.064, 17.986], [3.189, 3.08, 23.5], [1.891, 4.836, 23.879], [2.311, 5.017, 16.425], [7.192, 6.574, 21.921], [0.826, 3.251, 18.064], [4.622, 10.005, 19.897], [4.662, 3.08, 22.11], [4.66, 10.083, 22.118], [9.913, 6.584, 22.113], [1.89, 1.33, 23.869], [9.587, 4.836, 23.929], [1.584, 10.162, 19.597], [0.53, 8.255, 20.243], [8.442, 6.581, 23.506], [5.777, 1.333, 22.407], [9.585, 1.326, 23.924], [8.44, 3.082, 23.511], [10.459, 9.827, 18.295], [1.936, 3.084, 21.916], [9.757, 4.287, 18.984], [0.41, 3.966, 16.108], [7.192, 3.081, 21.925], [0.465, 1.22, 20.276], [9.912, 3.084, 22.121], [7.41, 2.005, 14.041], [7.639, 1.913, 16.169], [9.906, 10.081, 22.108], [7.146, 8.33, 23.875], [9.788, 7.837, 18.499], [1.936, 10.078, 21.916], [1.941, 6.58, 21.916], [6.364, 3.015, 19.326], [6.901, 6.78, 19.657], [4.331, 1.335, 23.928], [9.476, 8.194, 14.803], [3.189, 6.58, 23.504], [9.579, 4.968, 17.188], [4.244, 1.114, 16.938], [2.182, 6.696, 19.803], [8.88, 7.933, 16.656], [6.097, 6.871, 17.877], [3.31, 5.249, 19.197], [0.527, 4.835, 22.402], [8.384, 2.855, 19.358], [1.893, 8.332, 23.873], [6.211, 8.373, 14.984], [6.026, 1.198, 20.215], [8.44, 10.08, 23.505], [7.143, 1.335, 23.884], [1.923, 6.938, 16.037], [2.369, 0.476, 17.777], [4.333, 4.826, 23.923], [0.526, 8.334, 22.398], [5.775, 8.332, 22.404], [1.28, 7.152, 17.945], [9.619, 2.249, 16.088], [6.088, 4.842, 20.087], [5.735, 8.328, 20.358], [3.082, 8.615, 19.713], [3.219, 0.904, 20.103], [5.949, 0.613, 15.827], [5.768, 4.282, 12.85], [4.664, 4.923, 16.973], [9.231, 2.29, 12.699], [6.678, 3.266, 17.292], [4.388, 2.706, 18.33], [2.433, 3.073, 19.601], [8.631, 0.408, 19.766], [1.567, 2.609, 15.073], [9.124, 6.721, 13.499], [8.029, 8.612, 19.137], [6.548, 10.365, 13.813], [4.234, 2.895, 15.471], [0.091, 9.0, 11.986], [0.85, 8.623, 15.329], [5.689, 5.671, 14.758], [7.907, 0.48, 17.554], [0.78, 4.958, 20.218], [0.712, 0.452, 16.19], [6.818, 9.006, 17.076]]}, "structure_after_r2SCAN": {"cell_angstrom": [10.5, 10.5, 29.0], "elements": "O Si Si O O Si Si O O Si O O O O O O Si Si O O O O O Si O O O O O Si O O Si Si Si O O O O O Si O Si O O Si O Si O O O O O O Si Si Si O Si O Si O O O O O Si Si Si O O O O O Hf O O O O O Hf O Hf O Hf O O O O Hf O O O O O Hf O Hf Hf O Hf O O Hf Hf O O O O Hf O O Hf O O Hf Hf O Hf Hf O Hf Hf O O O Hf O O O O Hf O Hf O O Hf Hf O O O O O O O La La Eu O O Eu La O O O Eu O O O O O O La Eu", "tags": "10001001011011011111001100001111101001110010110010011001110010110010011122221221212122121122222112222121121211221221121211111121211221122211111111111111111111111111", "positions_angstrom": [[0.884, 3.572, 10.551], [0.858, 0.258, 6.458], [0.683, 7.931, 6.11], [0.767, 7.976, 7.74], [6.974, 5.594, 11.476], [5.648, 7.048, 6.364], [1.409, 3.101, 6.523], [3.935, 5.227, 12.491], [6.904, 7.275, 5.312], [2.396, 1.25, 11.923], [9.536, 5.338, 11.049], [8.52, 2.298, 7.985], [0.915, 1.434, 12.486], [5.726, 0.129, 11.765], [2.857, 6.079, 7.83], [2.691, 10.163, 12.104], [0.606, 5.118, 10.947], [3.323, 2.22, 14.441], [8.498, 7.772, 11.005], [1.925, 8.832, 10.012], [10.346, 3.455, 6.265], [1.143, 9.414, 5.576], [1.032, 5.383, 12.48], [9.356, 9.113, 10.975], [4.306, 6.373, 5.708], [8.108, 4.556, 6.764], [7.948, 8.412, 7.397], [8.141, 2.042, 5.512], [8.241, 10.293, 11.339], [7.71, 2.628, 9.379], [8.53, 2.783, 10.74], [1.434, 6.053, 9.946], [3.863, 6.735, 11.962], [8.178, 8.204, 5.776], [6.712, 0.057, 10.534], [1.36, 10.481, 7.981], [1.685, 6.778, 5.582], [2.63, 1.702, 10.364], [6.488, 9.378, 9.431], [2.486, 7.589, 12.296], [8.206, 0.493, 6.066], [6.148, 6.028, 7.513], [5.432, 7.223, 14.359], [6.993, 0.261, 7.161], [9.847, 4.181, 14.026], [1.821, 8.896, 11.631], [1.627, 2.932, 8.11], [8.802, 3.104, 6.589], [9.959, 9.479, 9.528], [5.395, 8.51, 7.094], [6.852, 3.969, 9.015], [3.405, 0.712, 15.096], [3.969, 6.704, 10.306], [9.749, 0.4, 6.58], [2.838, 5.842, 6.236], [2.138, 3.052, 9.629], [8.209, 6.205, 10.681], [5.017, 7.555, 12.804], [6.639, 9.308, 7.829], [1.596, 1.596, 5.89], [10.354, 5.631, 13.568], [2.412, 4.269, 5.95], [3.491, 2.126, 12.818], [6.685, 1.415, 9.675], [9.667, 7.594, 5.586], [8.064, 9.692, 5.071], [2.964, 5.801, 9.403], [0.899, 9.18, 8.831], [7.376, 5.182, 8.081], [8.239, 6.128, 9.048], [0.665, 6.142, 14.909], [3.284, 4.212, 9.649], [4.993, 6.605, 21.871], [4.663, 8.355, 23.682], [3.514, 10.105, 23.256], [7.471, 4.855, 23.636], [4.128, 7.327, 15.389], [9.916, 8.358, 23.679], [7.514, 10.109, 21.676], [8.922, 9.981, 14.492], [0.85, 1.356, 22.15], [9.179, 6.2, 19.158], [6.107, 4.855, 22.158], [5.287, 10.07, 17.758], [3.517, 3.105, 23.254], [2.219, 4.861, 23.632], [2.558, 5.085, 16.174], [7.52, 6.599, 21.674], [1.068, 3.289, 17.814], [4.941, 10.003, 19.673], [4.99, 3.105, 21.863], [4.989, 10.108, 21.872], [10.241, 6.609, 21.866], [2.218, 1.356, 23.622], [9.915, 4.861, 23.683], [1.909, 10.193, 19.38], [0.854, 8.291, 20.029], [8.77, 6.606, 23.259], [6.105, 1.358, 22.161], [9.913, 1.351, 23.678], [8.768, 3.106, 23.264], [10.773, 9.865, 18.103], [2.265, 3.109, 21.67], [10.046, 4.326, 18.759], [0.681, 4.043, 15.897], [7.52, 3.106, 21.678], [0.811, 1.266, 20.05], [10.241, 3.11, 21.874], [7.63, 2.086, 13.885], [7.926, 1.962, 15.976], [10.234, 10.106, 21.861], [7.474, 8.355, 23.628], [10.105, 7.889, 18.312], [2.265, 10.103, 21.669], [2.269, 6.605, 21.67], [6.682, 3.045, 19.099], [7.238, 6.8, 19.432], [4.659, 1.36, 23.682], [9.831, 8.281, 14.649], [3.517, 6.604, 23.257], [9.798, 4.954, 16.967], [4.535, 1.14, 16.756], [2.479, 6.727, 19.566], [9.244, 7.953, 16.482], [6.431, 6.87, 17.668], [3.626, 5.334, 18.918], [0.856, 4.86, 22.155], [8.691, 2.898, 19.138], [2.222, 8.358, 23.626], [6.5, 8.375, 14.757], [6.341, 1.228, 19.975], [8.768, 10.105, 23.258], [7.471, 1.36, 23.637], [2.222, 7.008, 15.842], [2.652, 0.602, 17.601], [4.661, 4.851, 23.677], [0.854, 8.359, 22.151], [6.103, 8.357, 22.158], [1.556, 7.168, 17.742], [9.895, 2.274, 15.817], [6.419, 4.869, 19.856], [6.059, 8.342, 20.122], [3.385, 8.646, 19.472], [3.556, 0.893, 19.891], [6.241, 0.67, 15.676], [5.871, 4.154, 12.798], [4.969, 4.979, 16.774], [9.513, 2.429, 12.626], [6.999, 3.324, 17.084], [4.719, 2.738, 18.087], [2.72, 3.052, 19.342], [8.939, 0.447, 19.559], [1.855, 2.688, 14.894], [9.291, 6.819, 13.401], [8.35, 8.639, 18.944], [6.808, 10.394, 13.637], [4.556, 2.988, 15.161], [0.178, 8.993, 12.0], [1.195, 8.729, 15.162], [5.946, 5.694, 14.576], [8.202, 0.561, 17.392], [1.094, 4.995, 19.979], [0.978, 0.54, 15.991], [7.145, 9.044, 16.856]]}, "run_times": ["melt and quench of 2 cells with the learned potential PET-MAD, 64 runs (164 atoms): 2,066 to 4,894 s each on 4 vCPUs (AMD EPYC, Intel Xeon).", "r²SCAN relaxation in VASP, 127 runs (164 atoms): 2,316 to 6,812 s each on 16 vCPUs (AMD EPYC, Intel Xeon).", "HSE06 single point in VASP, 4 runs (164 atoms): 1,960 to 2,099 s each on 16 vCPUs (AMD EPYC)."]}